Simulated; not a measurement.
{"formula": "C8H5Mn2NO8", "space_group": "P-1", "property": "relaxed structure and formation energy", "method": {"name": "r²SCAN+rVV10", "program": "dft", "known_error": "On molecular and organic crystals with hydrogen in our tests, none with a Hubbard U, it put 14 formation energies 0.1 eV per atom below their measured enthalpies, and made volumes 5% too small, on average. Its competing phases and elements may have used any of our builds. Put on one zero, their energies agreed within 0.13 meV per atom in nine of ten, but about one magnetic run in fifty ended in another state."}, "notes": ["The hull is built from a list of measured and predicted phases of these elements, in the same method. Most of those were relaxed by a learned potential and then loosely by DFT, which in a few left the potential's cell as it was.", "In our tests the cohesive energies of 22 transition metals missed by 0.4 eV per atom on average, and a compound carries its elements' errors in proportion.", "The formation energy leaves out zero-point energy, which matters with so much hydrogen.", "An organic compound can lie far above the hull and still keep, since its bonds change only over high barriers.", "The groups are judged by their atoms' distances, and leave out bonds to metals.", "A label such as H1 counts that element's sites, in the structure's order.", "The formation energy is relative to N₂ molecules, H₂ molecules, antiferromagnetic δ-Mn (lower in r²SCAN+rVV10 than its usual form), graphite and O₂ molecules.", "Our list of phases has no other structure of this formula, so none was compared.", "Its gap is called direct or indirect in the zone of the magnetic cell, which is twice as large as the crystal's primitive cell and folds its bands.", "Without a U, the gap in r²SCAN+rVV10 of a compound with moments on an open d shell can be several times too narrow.", "r²SCAN+rVV10 can choose the wrong magnetic order, or give one to a crystal that really has none."], "structure": {"cell": {"a": 6.657, "b": 9.028, "c": 9.047, "alpha": 74.58, "beta": 72.44, "gamma": 70.27}, "sites": [["N", "2i", 0.1912, 0.1295, 0.4409], ["H", "2i", 0.2171, 0.5937, 0.0625], ["H", "2i", 0.3088, 0.9147, 0.7845], ["H", "2i", 0.3189, 0.758, 0.3709], ["H", "2i", 0.3557, 0.7834, 0.1133], ["H", "2i", 0.4141, 0.5933, 0.1813], ["Mn", "2i", 0.088, 0.3904, 0.3259], ["Mn", "2i", 0.2039, 0.362, 0.9322], ["C", "2i", 0.1663, 0.2347, 0.6642], ["C", "2i", 0.1997, 0.064, 0.1985], ["C", "2i", 0.2181, 0.0934, 0.5878], ["C", "2i", 0.2319, 0.011, 0.3641], ["C", "2i", 0.2891, 0.9369, 0.6651], ["C", "2i", 0.294, 0.8512, 0.4343], ["C", "2i", 0.3245, 0.8136, 0.5868], ["C", "2i", 0.393, 0.6416, 0.6643], ["O", "2i", 0.0537, 0.3665, 0.5994], ["O", "2i", 0.1239, 0.5236, 0.0894], ["O", "2i", 0.1445, 0.2156, 0.1549], ["O", "2i", 0.2223, 0.9651, 0.1188], ["O", "2i", 0.242, 0.2099, 0.7818], ["O", "2i", 0.2605, 0.5597, 0.6924], ["O", "2i", 0.422, 0.4119, 0.3031], ["O", "2i", 0.4483, 0.6761, 0.0896]], "relaxed_in": "r²SCAN+rVV10", "before_relaxation": {"source": "a measured one from the Crystallography Open Database", "space_group": "P-1", "cell": {"a": 6.717, "b": 9.066, "c": 9.156, "alpha": 74.93, "beta": 74.26, "gamma": 70.52}, "sites": [["N", "2i", 0.1934, 0.1307, 0.4426], ["H", "2i", 0.192, 0.57, 0.081], ["H", "2i", 0.289, 0.926, 0.762], ["H", "2i", 0.325, 0.771, 0.359], ["H", "2i", 0.379, 0.758, 0.107], ["H", "2i", 0.421, 0.598, 0.158], ["Mn", "2i", 0.0949, 0.3924, 0.3243], ["Mn", "2i", 0.2037, 0.3631, 0.9347], ["C", "2i", 0.1657, 0.236, 0.6656], ["C", "2i", 0.2096, 0.0652, 0.2015], ["C", "2i", 0.2172, 0.0953, 0.5898], ["C", "2i", 0.2336, 0.0125, 0.3673], ["C", "2i", 0.2851, 0.9385, 0.6661], ["C", "2i", 0.2938, 0.8521, 0.4356], ["C", "2i", 0.3198, 0.8162, 0.5886], ["C", "2i", 0.3858, 0.6455, 0.6685], ["O", "2i", 0.0559, 0.367, 0.5978], ["O", "2i", 0.1211, 0.5261, 0.0893], ["O", "2i", 0.1688, 0.214, 0.1541], ["O", "2i", 0.2255, 0.9669, 0.1247], ["O", "2i", 0.2373, 0.2108, 0.7829], ["O", "2i", 0.2478, 0.5682, 0.7035], ["O", "2i", 0.4281, 0.4131, 0.3061], ["O", "2i", 0.4528, 0.6779, 0.0901]]}}, "values": {"formation_energy_eV_per_atom": -0.892, "energy_above_hull_meV_per_atom": 155, "cohesive_energy_eV_per_atom": 5.39, "band_gap_eV": 0.72, "gap_is_direct": true, "least_direct_gap_eV": 0.72, "density_g_per_cm3": 2.44, "volume_Å3_per_atom": 9.99, "magnetic_order": "antiferromagnetic", "kind_of_order_is_decided_in_this_method": true, "net_moment_μB_per_formula_unit": 0.0, "covalent_groups_of_non_metals_per_formula_unit": {"C8H2NO6": 1, "OH": 1, "H2O": 1}, "dimensions_of_bonding": 3, "is_polar": false, "nearest_neighbours_Å": {"H–O": 0.97, "H–C": 1.08, "C–O": 1.24, "N–C": 1.33, "C–C": 1.39, "Mn–O": 2.09}, "neighbours": {"N": "2 C at 1.33 and 1.34 Å (119° apart) and 1 Mn at 2.27 Å", "H1": "1 O at 0.97 Å, facing 1 O at 2.02 Å (O–H···O 155°)", "H2 and H3": "1 C at 1.08 Å", "H4 and H5": "1 O at 0.99 to 1.00 Å, facing 1 O at 1.59 to 1.71 Å (O–H···O 162 to 170°)", "Mn1": "6 O at 2.14 to 2.37 Å and 1 N at 2.27 Å", "Mn2": "6 O at 2.09 to 2.44 Å [MnO₆ octahedron, uneven bonds, angles 77 to 102°]", "C1, C2 and C8": "2 O at 1.24 to 1.27 Å (124 to 128° apart) and 1 C at 1.50 Å", "C3 and C4": "1 N at 1.33 to 1.34 Å and 2 C at 1.39 to 1.50 Å", "C5 and C6": "1 H at 1.08 Å and 2 C at 1.39 Å (C–C–C 118 to 119°)", "C7": "3 C (2 at 1.39 and 1 at 1.50 Å)", "O1 and O6": "1 C at 1.26 to 1.27 Å and 2 Mn at 2.26 to 2.44 Å", "O2": "1 H at 0.97 Å and 3 Mn (1 at 2.12, 1 at 2.13 and 1 at 2.14 Å)", "O3": "1 C at 1.27 Å and 2 Mn at 2.10 and 2.36 Å", "O4": "1 C at 1.24 Å", "O5 and O7": "1 C at 1.25 to 1.26 Å and 1 Mn at 2.09 to 2.24 Å (C–O–Mn 131 to 151°)", "O8": "2 H at 0.99 and 1.00 Å (109° apart) and 1 Mn at 2.18 Å"}, "shortest_distances_of_other_pairs_Å": {"Mn–Mn": 3.18}, "lowest_mixture_of_other_formulas": [{"formula": "MnCO3", "space_group": "R-3c", "share_of_atoms": 0.312, "formation_energy_eV_per_atom": -1.782, "structure_is_from": "the Materials Project"}, {"formula": "NH4HCO3", "space_group": "Pccn", "share_of_atoms": 0.312, "formation_energy_eV_per_atom": -0.965, "structure_is_from": "the Materials Project"}, {"formula": "C", "share_of_atoms": 0.234}, {"formula": "MnO(OH)", "space_group": "P2_1/c", "share_of_atoms": 0.083, "formation_energy_eV_per_atom": -1.754, "structure_is_from": "the Materials Project"}, {"formula": "NH4CH2O2N", "space_group": "Ibam", "share_of_atoms": 0.057, "formation_energy_eV_per_atom": -0.731, "structure_is_from": "the Materials Project"}], "energy_above_that_mixture_meV_per_atom": 155}, "measured": ["Measured at 298 K: a = 6.717 Å, b = 9.066 Å, c = 9.156 Å, α = 74.93°, β = 74.26° and γ = 70.52° (Wang et al., Crystal Growth & Design, 2007; COD 4504191). The relaxed volume is 3.5% smaller. In the measured cell, the relaxed fractional coordinates put every atom but H within 0.16 Å of its measured place, and every H within 0.31 Å. A measured place of H is often rough, above all where it was found with X-rays, which hardly see H and put it too near the atom that it is bonded to."], "notes_on_the_results": {"notes": ["DFT reaches this structure both by itself and after a learned potential has taken the relaxation's first steps. No distortion of lower symmetry was looked for, except any that an order of spins or orbitals brings, so the crystal may be unstable against one.", "Through its 1 N and 6 O, Mn1 shares edges with 3 Mn. Through its 6 O, Mn2 shares edges with 3 Mn. That count leaves out C."]}, "run_times": {"relaxation_and_ground_state": ["The learned potential PET-OMat, first guess at the structure, which DFT may not use (48 atoms): 20 s on 4 vCPUs (AMD EPYC).", "r²SCAN+rVV10 single point, 46 runs (spin-polarised): from 14 s (48 atoms, 18 k-points) to 67 s (96 atoms, 48 k-points) on 16 vCPUs (AMD EPYC), summing to 31 min.", "r²SCAN+rVV10 relaxation, 6 runs (spin-polarised): from 24 s (48 atoms, 24 k-points, 2 steps) to 1.8 min (96 atoms, 36 k-points, 6 steps) on 16 vCPUs (AMD EPYC), summing to 6.3 min.", "r²SCAN+rVV10 single point with band energies, 2 runs (96 atoms, 48 k-points, spin-polarised): 1.9 min (bands at 41 k-points) and 4.2 min (bands at 106 k-points) on 16 vCPUs (AMD EPYC).", "Together these used 12 vCPU-hours."]}}